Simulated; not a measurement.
{"formula": "C5H3ClCuN2O2", "space_group": "Pbcm", "property": "electric field gradients and quadrupole couplings", "method": {"name": "r²SCAN+rVV10", "program": "dft", "known_error": "In our tests on 74 crystals, none a known magnet or with a U, 83 quadrupole couplings lay typically 10% from the measured ones, but small ones can be far off, and in four salts with nearly degenerate d orbitals Fe's Mössbauer splittings were mostly 1.6 to 3 times too large."}, "notes": ["The gradients are for atoms at rest. Vzz is the tensor's principal value of largest size. A coupling is the size of eQVzz/h, for the isotope's tabulated quadrupole moment Q (Stone, IAEA, INDC(NDS)-0833, 2021). A site's number counts its element's sites in the structure's order.", "The gradients are those of the magnetic state, whose order, uneven filling of the orbitals or slight distortion can give a site a gradient or an asymmetry that the structure's symmetry forbids. Where it makes a site's atoms differ, the largest is given. An NQR line leaves out the hyperfine field of that order, which would split it.", "Our tests had no ²H, and no ¹⁴N in a molecule. Where water or a CH₃, NH₃ or NH₄ group turns, a measured coupling is an average, and can be far smaller.", "The remaining notes are on the crystal's structure and ground state.", "r²SCAN binds monovalent Cu in oxides too weakly against divalent Cu and the metal, by about 0.1 eV for each Cu atom in our test against measurement. So it makes Cu₂O unstable against CuO and Cu, though the real one is stable. r²SCAN binds monovalent Cu in halides too weakly against divalent Cu and the metal, by 0.3 to 0.5 eV for each Cu atom in our tests against measurement. So it makes the real CuCl, CuBr and CuI unstable, and halides with less Cu too stable.", "Without a U, the gap in r²SCAN+rVV10 of a compound with moments on an open d shell can be several times too narrow.", "r²SCAN+rVV10 can choose the wrong magnetic order, or give one to a crystal that really has none."], "caution": "Some of these results are doubtful; see the notes after them.", "structure": {"cell": {"a": 6.418, "b": 9.335, "c": 10.562}, "sites": [["Cu", "4a", 0, 0, 0], ["C", "4d", 0.0931, 0.029, 0.25], ["C", "4d", 0.1173, 0.4588, 0.25], ["C", "4d", 0.4676, 0.1525, 0.25], ["C", "8e", 0.3682, 0.1188, 0.1376], ["O", "8e", 0.196, 0.0669, 0.6436], ["N", "8e", 0.1802, 0.0573, 0.139], ["H", "4d", 0.381, 0.7033, 0.25], ["H", "8e", 0.4389, 0.1395, 0.0462], ["Cl", "4c", 0.8166, 0.25, 0]], "relaxed_in": "r²SCAN+rVV10", "starting_structure": "a measured one from the Crystallography Open Database"}, "values": {"sites": {"Cu": {"Vzz_1e21_V_per_m2": -14.5, "asymmetry": 0.78, "Vzz_axis": "at 90° to its shortest bond (to N)", "isotope": "63Cu", "quadrupole_coupling_size_MHz": 77.0, "highest_NQR_line_MHz": 42.2}, "C1": {"Vzz_1e21_V_per_m2": 2.34, "asymmetry": 0.96}, "C2": {"Vzz_1e21_V_per_m2": 3.1, "asymmetry": 0.09}, "C3": {"Vzz_1e21_V_per_m2": 3.52, "asymmetry": 0.19}, "C4": {"Vzz_1e21_V_per_m2": 3.94, "asymmetry": 0.83}, "O": {"Vzz_1e21_V_per_m2": -9.98, "asymmetry": 0.83, "isotope": "17O", "quadrupole_coupling_size_MHz": 6.18, "highest_NQR_line_MHz": 1.68}, "N": {"Vzz_1e21_V_per_m2": -5.83, "asymmetry": 0.17, "isotope": "14N", "quadrupole_coupling_size_MHz": 2.88, "highest_NQR_line_MHz": 2.28}, "H1": {"Vzz_1e21_V_per_m2": 2.83, "asymmetry": 0.01, "isotope": "2H", "quadrupole_coupling_size_MHz": 0.196, "highest_NQR_line_MHz": 0.147}, "H2": {"Vzz_1e21_V_per_m2": 2.72, "asymmetry": 0.02, "isotope": "2H", "quadrupole_coupling_size_MHz": 0.188, "highest_NQR_line_MHz": 0.142}, "Cl": {"Vzz_1e21_V_per_m2": 5.7, "asymmetry": 0.39, "isotope": "35Cl", "quadrupole_coupling_size_MHz": 11.3, "highest_NQR_line_MHz": 5.77}}}, "ground_state": {"method": "r²SCAN+rVV10", "program": "dft", "energy_above_hull_meV_per_atom": 200, "magnetic_order": "antiferromagnetic"}, "notes_on_the_results": {"notes": ["By Löwdin's projections, Cu's d orbitals hold 9.30 electrons, and dxy + dx²−y² − (dxz + dyz)/2 − dz² is −0.54, with z along the axis of Vzz. These counts move charge from anions to cations, so they compare only between sites with like neighbours, and to about 0.03 electron. A positive imbalance makes Vzz more positive, but uneven p orbitals, which aren't counted, often outweigh it.", "Where the asymmetry is near 1, Vzz's sign and axis say little."]}, "run_times": {"this_property": ["r²SCAN+rVV10 single point with electric field gradients (56 atoms, 60 k-points, spin-polarised): 96 s on 16 vCPUs (AMD EPYC).", "r²SCAN+rVV10 single point (56 atoms, 60 k-points, spin-polarised): 91 s on 16 vCPUs (AMD EPYC).", "Together these used 50 vCPU-minutes."]}}